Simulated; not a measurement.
{"formula": "La2Pd6GaSi", "space_group": "Pmmn", "property": "Bader charges", "method": {"name": "r²SCAN, with Bader's analysis of the density", "program": "our DFT code", "known_error": "In our tests on over 100 crystals, our DFT code's and VASP's mean charges of an element differed by 0.01 e in the median, and by about 0.3 e at most, in perchlorates, where our DFT code's match a calculation with all the electrons."}, "notes": ["Sites are numbered by element in the order of the structure's list, and are given only where an element's atoms differ by 0.05 e or more.", "A Bader charge is not an oxidation state: in a salt it's usually smaller, and in an alloy it also counts how the atoms share the space.", "Our own script averages the atoms' charges, and gives any maximum of the density on a bond between two like atoms of a non-metal or metalloid to those atoms.", "Electrons between the atoms, as in an electride, count as an atom's unless the density has a maximum there."], "values": {"mean_charges_e": {"La": 1.67, "Pd": -0.7, "Ga": 0.25, "Si": 0.57}, "charges_of_unlike_sites_e": {"Pd1": -0.64, "Pd2": -0.53, "Pd3": -0.91}, "mean_basin_volumes_Å3": {"La": 22.0, "Pd": 20.9, "Ga": 15.6, "Si": 13.5}}, "structure": {"origin_choice": 2, "cell": {"a": 5.557, "b": 8.768, "c": 8.147}, "sites": [["La", "4e", 0.25, 0.5043, 0.2283], ["Pd", "4e", 0.25, 0.5008, 0.6091], ["Pd", "4f", 0.0017, 0.25, 0.5026], ["Pd", "4f", 0.5005, 0.25, 0.0205], ["Ga", "2a", 0.25, 0.25, 0.7667], ["Si", "2b", 0.25, 0.75, 0.7411]], "relaxed_in": "r²SCAN", "starting_structure": "a calculated one from the Alexandria database"}, "ground_state": {"method": "r²SCAN", "program": "our DFT code", "energy_above_hull_meV_per_atom": 53, "magnetic_order": "none"}, "run_times": {"this_property": ["Our DFT code, r²SCAN single point with Bader charges (20 atoms, 250 k-points): 47 s on 16 vCPUs (Intel Xeon)."]}}